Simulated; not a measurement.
{"formula": "GdTaO4", "space_group": "C2/c", "property": "barrier to an ion's migration", "of": {"ion": "O", "charge": -2, "mechanism": "vacancy", "path": "the easiest"}, "method": {"name": "HSE06 in a supercell, on paths from nudged elastic bands in the learned potential PET-OMat", "program": "The DFT code, with UPET 0.3.1 and ASE 3.30 for the paths", "known_error": "In our tests on 21 barriers of charged defects in insulators, nearly all of them vacancies, HSE06 missed the measured one by 0.16 eV on average and was too low in 17, where r²SCAN missed by 0.13 eV; none of those tests was on a magnet."}, "notes": ["The barrier is the least energy, above the lowest form of one isolated vacancy, at which the hops that were found join into an endless path. The energy to make the vacancy, its binding to other defects, and zero-point motion are left out.", "The supercell has 72 atoms and repeats every 10.2 Å, with the crystal's lattice held. The vacancy is made by removing O²⁻, against a uniform background charge, so no polaron goes with it. The lattice is r²SCAN's, and HSE06's own could give another barrier. The potential has no notion of charge, so its own energies may be those of another charge.", "The potential's own figures come from structures that the learned potential PET-OMat relaxed and DFT didn't. The potential was trained on PBE, and has no notion of charge.", "HSE06 samples the supercell's whole zone with one special k-point.", "The limiting hop is that of DFT's path, and needn't be the one that sets the potential's own barrier.", "Within one search, any second potential only recalculates the energies, with no atom moved, and its figures aren't given here.", "An element's sites are numbered in the order in which the structure lists them.", "The search follows a limited number of forms and hops, and can miss a lower path.", "Fixed settings of the search for hops, unless a run says otherwise: BFGS relaxes the defect's forms to 0.015 eV/Å or for 150 steps, whichever comes first. Each hop is first relaxed halfway along, in up to 5 of the roomiest ways past the atoms in between. Only hops that may bear on a barrier, and a few more, get a band, by one of those ways. Another way gets one only if its middle lies below that band's top, so a lower way can be missed. A band starts with 5 to 9 images between its ends, and has springs of 1 eV/Å² and the improved tangent. FIRE moves it to 0.3 eV/Å or for 25 steps, and then, with its top image climbing and looser limits for the others, to 0.04 eV/Å or for 80 steps. A band that passes a resting place is split there. A top image that hasn't settled is then moved on its own, by BFGS. A hop is given up if its ends relax to other places, if over 0.12 eV/Å is left on its top image, or if an atom jumps over 2.2 Å between images. In a larger cell BFGS relaxes each form and saddle to 0.01 eV/Å or for 110 steps, with a saddle kept from moving along its band. Any band still running 120 minutes into the search is stopped, and so is any relaxation at 180 minutes.", "Fixed settings of DFT's correction of a hop: it takes up to 10 quasi-Newton steps, which start from the potential's force constants and move no atom over 0.2 Å. They end once the next is predicted to change the energy by under 0.02 eV, or 0.06 after the last that is allowed, and that change is added. A saddle whose first forces reach 0.15 eV/Å (rms) is also tested by a step off it, if any step is left. HSE06 takes its own such steps after the semilocal functional's, from that one's geometry and force constants wherever it has settled the cell.", "The values leave out spin–orbit coupling.", "The remaining notes are on the crystal's structure and ground state.", "In a wide-gap oxide of Ti, V, Nb, Ta, Mo or W, the gap in r²SCAN is typically 0 to 15% below the measured edge of absorption, by our tests.", "r²SCAN can choose the wrong magnetic order, or give one to a crystal that really has none."], "caution": "Some of these results are doubtful; see the notes after them.", "values": {"barrier_eV": 0.66, "path_crosses_the_crystal": "along [101]", "hops_calculated_in_DFT": [{"between": "O1 and O1", "length_Å": 2.86, "direction": "along [2 0 −1]", "saddle_above_the_lowest_form_eV": 0.62}, {"between": "O1 and O1", "length_Å": 2.93, "saddle_above_the_lowest_form_eV": 0.66}, {"between": "O2 and O2", "length_Å": 2.64, "direction": "in the bc plane", "saddle_above_the_lowest_form_eV": 0.86}], "energy_above_the_lowest_form_eV": {"O1": 0.0, "O2": 0.46}, "neighbours_of_the_moving_ion": {"at_the_limiting_saddle": "2 Ta at 2.06 Å and 4 O at 2.56 to 2.78 Å", "nearest_other_atom_there": "Gd at 3.14 Å", "nearest_Ta_there_had_they_not_moved": "2.14 Å", "nearest_Ta_when_it_is_on_its_lattice_site": "1 at 1.86 Å"}, "by_the_learned_potential_alone": {"barrier_without_size_correction_eV": null, "energies_along_the_limiting_hop_without_size_correction_eV": [0.0, 0.24, 0.47, 0.55, 0.45, 0.23, 0.0], "limiting_hop_bows_by_Å": 0.1}}, "structure": {"cell": {"a": 7.053, "b": 11.089, "c": 5.087, "beta": 130.35}, "sites": [["Gd", "4e", 0, 0.1317, 0.25], ["Ta", "4e", 0, 0.6006, 0.25], ["O", "8f", 0.1547, 0.2916, 0.6608], ["O", "8f", 0.2394, 0.4685, 0.2074]], "relaxed_in": "r²SCAN", "starting_structure": "a calculated one from the Materials Project"}, "ground_state": {"method": "r²SCAN", "program": "dft", "energy_above_hull_meV_per_atom": 0, "magnetic_order": "antiferromagnetic"}, "notes_on_the_results": {"notes": ["As the potential relaxes it in this supercell, without DFT, the vacancy is lowest at O1. It is 0.06 eV higher at O2.", "The barrier isn't corrected for the strain between the defect and its periodic copies, which is often worth 0.1 eV. The potential's correction, from a cell of 288 atoms (15.1 Å), wasn't applied, since the potential misses HSE06's energy for a form or saddle here by over 0.2 eV. By a sum over point charges, the charge's interaction with its copies makes the barrier too high by about 0.6 eV divided by the static permittivity, which wasn't calculated.", "For comparison, r²SCAN by the DFT code puts the limiting saddle 0.64 eV above the same form of the vacancy, in the same supercell, where HSE06 has 0.66.", "The supercell's net moment is 0.0 μB with the vacancy at rest, and 0.0 at the saddle. Each was started from one pattern of spins, and other states of the spins or orbitals, which weren't searched, could shift the barrier.", "On the vacancy as r²SCAN had relaxed it, HSE06 found forces of 0.14 eV/Å (rms), and took 1 step, which moved atoms by up to 0.02 Å. On the saddle as r²SCAN had relaxed it, HSE06 found forces of 0.14 eV/Å (rms), and took 1 step, which moved atoms by up to 0.03 Å.", "Of 17 candidate hops, the potential has a finished band for 9. With no correction for the cell's size, it has the limiting hop's top at 0.55 eV. The lowest hops that this calculation left to the potential are one from O2 to O2, of 2.67 Å, with its top at 0.65 eV; one from O1 to O2, of 2.70 Å, at 0.94 eV; one from O1 to O2, of 2.89 Å, at 1.05 eV. Those with no finished band include one from O2 to O2, of 3.41 Å in the ac plane, whose roughly relaxed middle lies at 2.30 eV.", "HSE06's barrier was sought only for the easiest path. In the semilocal functional, the easiest path takes 0.64 eV, and joining hops into one network in all three directions takes 1.03 eV, by a calculation that rests partly on structures which only the potential relaxed.", "The potential's own barrier has no value, since the top of a hop that may decide the barrier changes from 0.80 to 0.44 eV between supercells of 72 and 288 atoms. Taken as they stand, its energies give 0.65 eV in this supercell. PET-OMat takes no spins as input, and learned mostly from parallel ones."]}, "run_times": {"this_property": ["PBEsol+U single point (12 atoms, 16 k-points, spin-polarised): 8 s on 4 vCPUs (AMD EPYC).", "HSE06 single point, 12 runs (spin-polarised): from 66 s (12 atoms, 3×3×3 k-mesh) to 14 min (71 atoms, 1 k-point, charged cell) on 16 vCPUs, summing to 89 min.", "r²SCAN single point, 14 runs (spin-polarised): from 14 s (12 atoms, 3×3×3 k-mesh) to 68 s (71 atoms, 1 k-point, charged cell) on 4 vCPUs (AMD EPYC), summing to 12 min.", "The learned potential PET-OMat, relaxations and nudged elastic bands for a vacancy's hops, then single points of the smaller cell in MACE-MPA-0 (71 atoms, at least 9 paths, minima and saddles relaxed again with 287 atoms): 7.4 min on 16 vCPUs (AMD EPYC).", "The learned potential PET-OMat, finite-difference Hessian to precondition DFT's steps, 5 runs (71 atoms): 58 to 67 s each on 4 vCPUs (AMD EPYC), summing to 5.2 min.", "Together these used 27 vCPU-hours."]}}